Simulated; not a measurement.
{"formula": "Y6GeTe5", "space_group": "C2/m", "property": "optical response and colour of a metal", "method": {"name": "r²SCAN+rVV10", "program": "dft", "known_error": "In our tests on 21 metals, its reflectance near 633 nm missed the measured one by 4 percentage points in the median, but by 19 to 28 in copper, TiN and AuAl₂, and in an earlier test by 38 in VN."}, "notes": ["The spectrum is that of independent particles, without local fields or spin–orbit coupling. The free electrons' damping isn't calculated, but taken as 0.1 eV. The transitions between bands are smeared by 0.1 eV, and their lifetimes, which would smooth peaks and dips, are left out.", "A reflectance is a flat surface's at normal incidence, and the colour is that of its mirror reflection in daylight. They and ε are means over polarisations. The film is free-standing and has that mean ε, and the sunlight is AM1.5G. The sphere is far smaller than the wavelength, and a value for a range is a mean over photon energy. The dip is the lowest clear local minimum from 390 to 750 nm, and its place is only rough.", "The lowest plasmon is taken as the first energy at which ε₁ rises through zero with an ε₂ under 2, or under 5 if that zero is sharp. The strongest peak of energy loss can lie far higher. Over 8 eV ε₁ often grazes zero, so the plasmon can be many eV wide, and another zero could have counted. Its energy hasn't been tested against measurement."], "structure": {"cell": {"a": 7.491, "b": 12.954, "c": 7.475, "beta": 109.43}, "sites": [["Y", "4i", 0.2261, 0, 0.7615], ["Y", "8j", 0.2303, 0.1541, 0.2319], ["Ge", "2a", 0, 0, 0], ["Te", "2d", 0, 0.5, 0.5], ["Te", "4g", 0, 0.3352, 0], ["Te", "4h", 0, 0.1751, 0.5]], "relaxed_in": "r²SCAN+rVV10", "starting_structure": "a calculated one from the Alexandria database"}, "values": {"unscreened_plasma_energy_of_free_electrons_eV": 3.59, "least_unscreened_plasma_energy_over_polarisations_eV": 3.41, "polarisation_of_plasmon_and_onset": "none, as they are those of the mean ε", "lowest_plasmon_eV": 15.87, "interband_onset_eV": null, "reflectance_percent": {"450 nm": 26, "550 nm": 25, "633 nm": 21, "650 nm": 19}, "permittivity_at_633_nm": {"ε1": 4.4, "ε2": 3.9}, "dip_in_reflectance": {"wavelength_nm": 700, "reflectance_percent": 15}, "interband_ε2": {"0.5 eV": 37, "0.75 eV": 23, "1 eV": 8.2, "1.25 eV": 4.1, "1.5 eV": 2.9, "2 eV": 4.0, "3 eV": 5.5, "5 eV": 8.8}, "colour_CIELAB": {"L*": 57, "a*": -5, "b*": -3, "C*": 5}, "sunlight_absorbed_by_an_opaque_piece_percent": 58, "daylight_through_a_10_nm_film_percent": 59, "width_of_hyperbolic_range_eV": 0.0, "absorption_of_a_small_sphere_in_water_um2_per_um3": {"400 to 700 nm": 13, "700 to 1350 nm": 20}, "mean_interband_ε2_from_800_to_2500_nm": 13}, "ground_state": {"method": "r²SCAN+rVV10", "program": "dft", "energy_above_hull_meV_per_atom": 0, "magnetic_order": "none"}, "notes_on_the_results": {"notes": ["The free electrons' plasma energy is 3.59 eV (3.7 at 54° from c, 3.6 along b and 3.4 at 35° from a). The mean ε₁ first rises through zero at 1.60 eV, but with an ε₂ of 3.0 that is too damped to count as a plasmon. With such a loss a zero counts only if its width is under a fifth of its energy, and this one's width is 0.38 eV. The lowest zero that is sharp, or has little loss, is the plasmon at 15.87 eV.", "Up to 8 eV, the mean ε₂ of the transitions between bands has a local peak of 9.9 at 4.4 eV. It is already over 1 at 0.3 eV, the lowest energy that is looked at, so no onset is given. A clear window, in which it stays under 1 just above the plasmon, is looked for only where the plasmon lies under 5 eV.", "Between 0.5 and 5 eV, a small sphere of it in water absorbs with its most prominent peak at 1.44 eV, where its cross-section for each volume is 40 μm² per μm³ and ε is −3.5 + 3.5i for the polarisation that absorbs most. The sphere's plasmon needs ε₁ near −3.5 and a small ε₂.", "From 5.79 eV to 5.97 eV, ε₁ is negative for one polarisation and positive for another, and that is the widest of several such stretches. But to count as hyperbolic it has to be larger in size than ε₂ in both, and no such range is 0.05 eV wide. Within that stretch it comes nearest at 5.86 eV, where ε is −0.40 + 9.3i at 5° from a and 0.34 + 8.9i along b."]}, "run_times": {"this_property": ["r²SCAN+rVV10 single point with independent-particle optics (12 atoms, 192 k-points, 48-point k-mesh for the optics, 204 bands, k·p interpolation between the k-points): 58 s on 16 vCPUs (AMD EPYC)."]}}